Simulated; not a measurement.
{"formula": "Ca3Ru2O7", "space_group": "Cmc2_1", "property": "piezoelectric response", "method": {"name": "PBEsol+U (U = 3.5 eV on Ru), from the Berry phases and stresses of strained cells, the Born charges and the vibrations at Γ, at 0 K, in its magnetic order", "program": "dft", "known_error": "In our tests of r²SCAN on three crystals like wurtzite, d₃₃ was 2 to 20% from the measured one, and a soft crystal's coefficients, or those whose electrons' and atoms' parts largely cancel, can be much further off; none of those tests was on a magnet or was in PBEsol+U."}, "notes": ["The coefficients are the independent ones of one domain, in Voigt's notation, with x along a and y in the plane of a and b. e is for a held strain, and d for a free crystal.", "HSE06, or a U, can also open a gap in a crystal that is really a metal, and an insulator's response then doesn't apply to it.", "The remaining notes are on the crystal's structure and ground state.", "Without a U, r²SCAN can turn an insulating oxide or halide with moments into a metal.", "r²SCAN can give a metal moments that are too large, or that the real one lacks, and can choose the wrong order."], "caution": "Some of these results are doubtful; see the notes after them.", "structure": {"cell": {"a": 19.456, "b": 5.373, "c": 5.548}, "sites": [["Ca", "4a", 0, 0.2339, 0], ["Ca", "8b", 0.1883, 0.2431, 0.1151], ["Ru", "8b", 0.0988, 0.2525, 0.5595], ["O", "4a", 0, 0.3379, 0.5803], ["O", "8b", 0.0806, 0.052, 0.26], ["O", "8b", 0.1169, 0.4503, 0.8541], ["O", "8b", 0.1986, 0.1795, 0.5381]], "relaxed_in": "r²SCAN", "starting_structure": "a calculated one from the Materials Project"}, "values": {"largest_longitudinal_e_C_per_m2": 0.4, "largest_longitudinal_d_pC_per_N": 3.9, "largest_shear_d_pC_per_N": 5.1, "size_of_hydrostatic_d_pC_per_N": 0.1, "largest_longitudinal_g_mV_m_per_N": 21.5, "largest_thickness_coupling_k2_percent": 0.4, "largest_shear_thickness_coupling_k2_percent": 0.5, "largest_clamped_film_e31f_C_per_m2": 0.41, "largest_harvesting_figure_GPa": 0.9, "e_C_per_m2": {"e14": 0.0, "e16": -0.2, "e21": 0.06, "e22": -0.4, "e23": 0.17, "e25": -0.08, "e34": 0.03, "e36": 0.03}, "d_pC_per_N": {"d14": 0.1, "d16": -2.0, "d21": 2.8, "d22": -3.9, "d23": 1.0, "d25": -1.6, "d34": 0.4, "d36": 0.3}, "elastic_constants_GPa": {"C11": 195, "C12": 149, "C13": 112, "C22": 235, "C23": 108, "C33": 270, "C44": 70.2, "C55": 59.0, "C66": 97.8, "C15": 8.1, "C25": 2.2, "C35": -2.1, "C46": 2.8}}, "ground_state": {"method": "r²SCAN", "program": "dft", "energy_above_hull_meV_per_atom": 7, "magnetic_order": "ferromagnetic", "kind_of_order_is_decided_in_this_method": false}, "notes_on_the_results": {"notes": ["In r²SCAN the gap is under 0.3 eV, so the crystal was relaxed again in PBEsol+U, with a U of 3.5 eV on Ru. These results are for that crystal, and the structure that is given is the one from which it began. The new cell is 0.8% smaller, with the space group P2_1, and its gap on the k-mesh is 0.59 eV. Any axes, sites and symmetries in these results are that group's. Part of any difference from a crystal whose values are in another functional is then the functional's.", "The longitudinal e is largest in size along b, at −0.40 C/m². Of that, +0.03 comes from the electrons with the atoms held, and −0.43 from the atoms' shifts, to which the vibration at 276 cm⁻¹ (52% O and 39% Ca, by kinetic energy) gives −0.34.", "A plate's most nearly longitudinal thickness vibration has a coupling k² of up to 0.4%, with the plate's normal along b. Along it, the static permittivity with the cell held is 20.5, and the stiffness against stretching is 235 GPa. A shear thickness vibration's k² is up to 0.5%, with the normal along (x, y, z) = (−0.08, 0.83, 0.55). Its motion is along (x, y, z) = (−0.23, −0.58, 0.78), with an e of 0.24 C/m² in size and a stiffness at zero field of 71.1 GPa. The static permittivity along that normal is 19.7.", "In a film that its substrate holds in the plane, the transverse coefficient e₃₁,f, which is the charge on its faces for a stretch in the plane, is up to 0.41 C/m² in size, with the film's normal along b. With that normal, e₃₁,f is +0.41 C/m² for a stretch along (x, y, z) = (−0.61, 0.00, 0.79), against +0.25 for one across that. Of the +0.41, −0.09 comes from the electrons with the atoms held, and +0.50 from the atoms' shifts, to which the vibration at 276 cm⁻¹ (52% O and 39% Ca, by kinetic energy) gives +0.29. The harvesting figure e₃₁,f²/ε is up to 0.9 GPa, with the normal along b, where the film's relative permittivity is 20.6.", "In size, the largest longitudinal d is 3.9 pC/N, along b. The largest voltage coefficient g of a plate with electrodes on its faces, which is d over the free crystal's permittivity, both along its normal, is 21.5 mV m/N, along b. The largest shear coefficient of any cut is 5.1 pC/N in size, with the field along (x, y, z) = (−0.58, 0.78, 0.24), and the shear in a plane that contains the field. The hydrostatic coefficient, which is the polarisation that an equal pressure on all sides gives, is 0.1 pC/N in size. For a field along the polar axis, in whichever sense gives the larger result, the least of the three principal strain coefficients is −3.1 pC/N.", "The crystal has no gap in r²SCAN, and a separate run found one of 0.52 eV in HSE06.", "The remaining notes are on the crystal's structure and ground state.", "Learned potentials relaxed some other structures of this formula and put them higher, and DFT didn't calculate them, so one may still be lower.", "The magnetic order is undecided, since the lowest states are too close to rank with confidence.", "The ground state leaves out spin–orbit coupling, which is strong on Ru, and can change or remove the moments, and with them the order and any gap."]}, "run_times": {"this_property": ["PBEsol+U single point, 10 runs (24 atoms, spin-polarised): from 27 s to 2.3 min (both of those: 36 k-points) on 4 vCPUs, summing to 10 min.", "PBEsol+U single point (24 atoms, 192 k-points, spin-polarised): 73 s on 16 vCPUs (AMD EPYC).", "PBEsol+U search for the lowest filling of the orbitals, 3 runs (24 atoms, spin-polarised, light settings): from 38 s (12 k-points) to 6.4 min (15 k-points) on 4 vCPUs, summing to 12 min.", "PBEsol+U relaxation, 4 runs (24 atoms, spin-polarised): from 46 s (72 k-points, 2 steps) to 2.1 min (72 k-points, 8 steps) on 16 vCPUs (AMD EPYC), summing to 6.0 min.", "PBEsol+U single point with band energies, 2 runs (24 atoms, 140 k-points, spin-polarised): 52 s (bands at 35 k-points) and 66 s (bands at 149 k-points) on 16 vCPUs (AMD EPYC).", "PBEsol+U DFPT Γ-point phonons, permittivity and Born charges with their ground state (24 atoms, 72 k-points, 640-point k-mesh for the field's response in a reduced basis, spin-polarised): 19 min on 32 vCPUs (AMD EPYC).", "PBEsol+U single point with Berry-phase polarisation, 9 runs (24 atoms, 360 k-points, spin-polarised): 4.9 to 11 min each on 16 vCPUs (AMD EPYC), summing to 64 min.", "Together these used 31 vCPU-hours."]}}